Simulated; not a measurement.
{"formula": "MnFeCo2", "space_group": "P4/mmm", "property": "orbital make-up of the electronic states", "method": {"name": "r²SCAN, with Löwdin's projections of the states", "program": "our DFT code", "known_error": "In our tests on 61 crystals, our DFT code and VASP agreed within 0.05 eV on a centre and 1 point on a share nine times in ten, but another choice of orbitals often changes a share by 10 to 60% of itself, and typically moves a centre by 0.1 eV, or by 0.3 for an early metal's d and 0.7 for a metal's p."}, "notes": ["Our DFT code projects the states on free atoms' orbitals, made orthogonal by Löwdin's method, and our own script averages over energy, so counts and shares are approximate.", "A shell's centre is the mean energy of the middle 80% of its filled states, over all its element's atoms, and its marks are the means around their 10% and 90% points. Its count includes its share of the bonds, so a formally empty shell has one too.", "Energies are from the Fermi level, and states are counted down to −12 eV. A shell may have gaps between its marks, so its centre is a mean and needn't be a level. Weight in a distant band can pull a mark far out, and the centre too.", "Densities of states are of both spins, and are converged to about 5%, except beside narrow peaks and in dips. Those at the Fermi level are averaged over about 0.1 eV, so beside a steep edge they take in its tail.", "The rest of the states lies in shells that aren't named, such as most elements' outer s, or in no orbital, as between the atoms. Most metals' empty p shells aren't projected on, so their neighbours' counts and shares take in part of that weight.", "The remaining notes are on the crystal's structure and ground state.", "r²SCAN puts the magnetic metals Cr, Fe and Co too low in energy beside many of their compounds, so one that has been made can seem unstable, most of all where that element is among its competing phases.", "r²SCAN can give a metal moments that are too large, or that the real one lacks, and can choose the wrong order."], "values": {"filled_shells": {"Mn 3d": {"electrons_per_atom": 5.8, "centre_eV": -1.95, "lower_mark_eV": -4.2, "upper_mark_eV": -0.6}, "Fe 3d": {"electrons_per_atom": 6.6, "centre_eV": -2.84, "lower_mark_eV": -4.7, "upper_mark_eV": -1.1}, "Co 3d": {"electrons_per_atom": 7.8, "centre_eV": -1.99, "lower_mark_eV": -4.1, "upper_mark_eV": -0.6}}, "states_at_the_fermi_level_per_eV_per_atom": 0.32, "mean_states_per_eV_per_atom_in_ranges_from_the_fermi_level": {"−1.5 to 0 eV": 1.82, "−0.3 to 0 eV": 0.69, "0 to 0.3 eV": 0.22, "0 to 1.5 eV": 0.35}, "shares_at_the_fermi_level_percent": {"Co 3d": 47, "Mn 3d": 30, "Fe 3d": 4, "the rest": 18}, "states_at_the_fermi_level_per_eV_per_atom_of_its_element": {"Mn 3d": 0.39, "Fe 3d": 0.055, "Co 3d": 0.3}}, "structure": {"cell": {"a": 4.023, "c": 2.838}, "sites": [["Mn", "1a", 0, 0, 0], ["Fe", "1c", 0.5, 0.5, 0], ["Co", "2e", 0, 0.5, 0.5]], "relaxed_in": "r²SCAN", "starting_structure": "a calculated one from the Alexandria database"}, "ground_state": {"method": "r²SCAN", "program": "our DFT code", "energy_above_hull_meV_per_atom": 15, "magnetic_order": "ferromagnetic"}, "notes_on_the_results": {"notes": ["Within 1.5 eV of the Fermi level the density of states, per eV and atom and averaged over about 0.1 eV, is highest (2.58) at −1.10 eV. It stays above half of that from −2.28 to −0.53 eV. Within 1.5 eV of the Fermi level it is lowest (0.16) at +0.35 eV."]}, "run_times": {"this_property": ["Our DFT code, r²SCAN single point with density of states (4 atoms, 972 k-points, 5,888-point k-mesh for the density of states, spin-polarised): 48 s on 4 vCPUs (AMD EPYC)."]}}